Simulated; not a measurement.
{"formula": "La2Pd5Zn3", "space_group": "Ibam", "property": "optical response and colour of a metal", "method": {"name": "r²SCAN", "program": "dft", "known_error": "In our tests on 21 metals, its reflectance near 633 nm missed the measured one by 4 percentage points in the median, but by 19 to 28 in copper, TiN and AuAl₂, and in an earlier test by 38 in VN."}, "notes": ["The spectrum is that of independent particles, without local fields or spin–orbit coupling. The free electrons' damping isn't calculated, but taken as 0.1 eV. The transitions between bands are smeared by 0.1 eV, and their lifetimes, which would smooth peaks and dips, are left out.", "A reflectance is a flat surface's at normal incidence, and the colour is that of its mirror reflection in daylight. They and ε are means over polarisations. The film is free-standing and has that mean ε, and the sunlight is AM1.5G. The sphere is far smaller than the wavelength, and a value for a range is a mean over photon energy.", "r²SCAN misplaces the f levels of La, so the transitions from or to them are unreliable.", "The lowest plasmon is taken as the first energy at which ε₁ rises through zero with an ε₂ under 2, or under 5 if that zero is sharp. The strongest peak of energy loss can lie far higher. Over 8 eV ε₁ often grazes zero, so the plasmon can be many eV wide, and another zero could have counted. Its energy hasn't been tested against measurement."], "structure": {"cell": {"a": 10.111, "b": 13.103, "c": 5.723}, "sites": [["La", "8j", 0.238, 0.1351, 0], ["Pd", "4a", 0, 0, 0.25], ["Pd", "8g", 0, 0.2992, 0.25], ["Pd", "8j", 0.1872, 0.4096, 0], ["Zn", "4b", 0.5, 0, 0.25], ["Zn", "8j", 0.0768, 0.85, 0]], "relaxed_in": "r²SCAN", "starting_structure": "a calculated one from the Alexandria database"}, "values": {"unscreened_plasma_energy_of_free_electrons_eV": 3.06, "least_unscreened_plasma_energy_over_polarisations_eV": 2.56, "polarisation_of_plasmon_and_onset": "along b", "lowest_plasmon_eV": 10.45, "interband_onset_eV": null, "reflectance_percent": {"450 nm": 49, "550 nm": 50, "633 nm": 54, "650 nm": 55}, "permittivity_at_633_nm": {"ε1": -1.2, "ε2": 16}, "interband_ε2": {"0.5 eV": 75, "0.75 eV": 48, "1 eV": 33, "1.25 eV": 25, "1.5 eV": 21, "2 eV": 16, "3 eV": 13, "5 eV": 6.6}, "plasmonic_quality_−ε1/ε2_at_633_nm": 0.07, "colour_CIELAB": {"L*": 76, "a*": 2, "b*": 2, "C*": 3}, "sunlight_absorbed_by_an_opaque_piece_percent": 42, "daylight_through_a_10_nm_film_percent": 29, "width_of_hyperbolic_range_eV": 0.0, "absorption_of_a_small_sphere_in_water_um2_per_um3": {"400 to 700 nm": 17, "700 to 1350 nm": 5.8}, "mean_interband_ε2_from_800_to_2500_nm": 37}, "ground_state": {"method": "r²SCAN", "program": "dft", "energy_above_hull_meV_per_atom": 54, "magnetic_order": "none"}, "notes_on_the_results": {"notes": ["The free electrons' plasma energy is 3.06 eV (3.1 along a, 3.5 along b and 2.6 along c). The plasmon is given for light polarised along b, where the crystal conducts best. That polarisation's ε₁ first rises through zero at 9.57 eV, but with an ε₂ of 2.0 that is too damped to count as a plasmon. With such a loss a zero counts only if its width is under a fifth of its energy, and this one's width is more than that energy. The lowest zero that is sharp, or has little loss, is the plasmon at 10.45 eV.", "For light polarised along b, the ε₂ of the transitions between bands is already over 1 at 0.3 eV, the lowest energy that is looked at, so no onset is given. A clear window, in which it stays under 1 just above the plasmon, is looked for only where the plasmon lies under 5 eV.", "At 633 nm, by axis, ε is 0.44 + 16i along a, −8.0 + 12i along b and 4.1 + 21i along c. Depending on the polarisation, it reflects 49% along a, 63% along b and 51% along c, a contrast of 13 points by the unrounded values.", "The absorption of a small sphere of it in water has no strong, clear peak between 0.5 and 5 eV, but rises to 78 μm² per μm³ by 5 eV. The sphere's plasmon needs ε₁ near −3.5 and a small ε₂.", "From 1.04 eV to 2.91 eV, ε₁ is negative for one polarisation and positive for another. But to count as hyperbolic it has to be larger in size than ε₂ in both, and no such range is 0.05 eV wide. Within that stretch it comes nearest at 1.76 eV, where ε is −0.48 + 16i along a, −13 + 15i along b and 6.1 + 21i along c."]}, "run_times": {"this_property": ["r²SCAN single point with independent-particle optics (20 atoms, 192 k-points, 96-point k-mesh for the optics, 357 bands, k·p interpolation between the k-points): 2.4 min on 16 vCPUs (Intel Xeon)."]}}